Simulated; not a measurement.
{"conductor": "Ni2Si (δ phase)", "space_group": "Pnma (62)", "shape": "a free-standing wire along [010]", "atoms_in_the_bare_cut's_repeat": "Ni20Si10", "nominal_diameter_nm_at_r²SCAN's_lattice": 1.05, "series": ["The wires of Ni2Si (δ phase) along [010]"], "about": "The ballistic conductance counts the channels that are open along the current, with the atoms at rest. It's the most that this perfect periodic structure could pass, with ideal contacts, and isn't a resistivity: a real line conducts far less once it's longer than a mean free path, and roughness can scatter its surface's states most.", "method": "Plane-wave PAW DFT in VASP, in r²SCAN, PBEsol and RPBE, at 450 eV, with the datasets Si and Ni, about 11 Å of vacuum and no dipole correction. The structure is r²SCAN's, and in PBEsol and RPBE it's scaled evenly to that method's own bulk volume, without being relaxed again. The self-consistent run, which gives the work function, has a Gaussian smearing of 0.06 eV, and k-points that span 60 Å or more. In its fixed potential we took the bands and their slopes at 51 k-points in r²SCAN, on a mesh that is 3 times as fine near the Fermi level. Our own script then continued each level linearly across its cell of that mesh, found the chemical potential at 300 K, and averaged the number of open channels over the electrons' energies. The bulk's values are calculated likewise, along the same direction. The nominal diameter and cross-section are those of a cylinder that holds the conductor's atoms at the bulk's mean volume for an atom. The excess energy is at 0 K, over as much of the bulk crystal as its atoms make. 1 fΩ m² is 10⁻¹⁵ Ω m², and one quantum is 77.5 µS.", "structure_found_by": "Of the round cuts of about this diameter through the crystal, we took the one that breaks the fewest bonds for its girth and keeps near the formula, by a count of bonds and not by DFT. It keeps r²SCAN's bulk lattice along its axis, in the shortest repeat. PBEsol relaxed all its atoms, both as cut and from a shaken start with no symmetry. The shaken one ended no lower, to within 9 meV, so r²SCAN then relaxed the other. Longer repeats and other packings weren't searched, so it needn't be the lowest form, and a real wire might reconstruct or break up. r²SCAN's relaxation has 0.1 eV of smearing, and k-points that span 80 Å or more. With those it also tried a start with parallel moments and one with mixed signs. The cell is 0.010 eV lower with moments, so it was relaxed again with them, and the other methods start from those. Each method's final run also started from larger moments, whose state is taken, with no further relaxation, if it's over 3 meV lower. r²SCAN was also searched again with its final run's settings, from parallel and mixed moments, and the lowest settled state is taken if it's over 3 meV lower, in that method alone and with no further relaxation. Another magnetic order may be lower still.", "tests": "Our sums gave free electrons' exact conductance within 1% in one, two and three dimensions, but they can miscount at a node or a small gap, usually upwards, unless the mesh there is very fine. Several metals' bulk conductances are within about 1% of those that a second code, our DFT code, gave by another method, and CoSi's and CuAl2's within 3%. A finer mesh moved most tested bulks' by at most about 1%. In six wires, of Cu, Ru, Mo, NiAl, CoSi and NbAs, a cutoff of 600 eV, 5 Å more vacuum or denser k-points in the self-consistent run moved r²SCAN's conductance by at most 1.3%, its excess energy by 0.2% and its work function by 0.09 eV (2%). Two other settings matter more. ", "lab_check": "The conductance hasn't been checked against measurements. The work functions missed our check, on 24 clean faces of ten elements, in films of 1.5 nm or more, against Derry, Kern and Worth's recommended values (as arXiv:1902.07811 quotes them). On average r²SCAN's were 0.28 eV (5.9%) off, PBEsol's 0.20 eV (4.2%) and RPBE's 0.41 eV (8.7%), mostly too low, where our mark was 5%. Their changes between faces were 38 to 43% off, against a mark of 35%, though about 89% had the right sign.", "doubts": ["Some of these results are doubtful; see the notes after them."], "results": {"r²SCAN": {"ballistic_conductance_along": {"[010]": {"in_quanta_of_2e2_over_h": 5.98, "per_area_of_the_cross_section_per_fOhm_m2": 0.536, "the_bulk's_per_fOhm_m2": 0.651, "over_the_bulk's": 0.824, "quanta_with_the_chemical_potential_shifted_by_eV": {"-0.2": 6.65, "-0.1": 6.79, "+0.1": 6.28, "+0.2": 7.88}, "percent_in_the_up_spin": 43, "conductivity_over_the_bulk's_if_all_states_had_one_lifetime": 0.636}}, "density_of_states_at_the_chemical_potential_per_eV_and_atom_of_the_conductor": 0.453, "the_bulk's_density_of_states": 0.499, "work_function_eV": 4.65, "excess_energy_eV_per_atom": 0.602, "excess_energy_per_nominal_surface_J_m2": 2.37, "moments_in_the_atoms'_spheres_muB": {"least": -0.02, "most": 0.21, "sum": 1.07}}, "PBEsol": {"lengths_scaled_by": 0.9987, "ballistic_conductance_along": {"[010]": {"in_quanta_of_2e2_over_h": 6.68, "per_area_of_the_cross_section_per_fOhm_m2": 0.6, "the_bulk's_per_fOhm_m2": 0.66, "over_the_bulk's": 0.909, "quanta_with_the_chemical_potential_shifted_by_eV": {"-0.2": 6.46, "-0.1": 6.76, "+0.1": 5.76, "+0.2": 8.42}, "conductivity_over_the_bulk's_if_all_states_had_one_lifetime": 0.553}}, "density_of_states_at_the_chemical_potential_per_eV_and_atom_of_the_conductor": 0.694, "the_bulk's_density_of_states": 0.523, "work_function_eV": 4.7, "excess_energy_eV_per_atom": 0.633, "excess_energy_per_nominal_surface_J_m2": 2.5, "moments_in_the_atoms'_spheres_muB": "none"}, "RPBE": {"lengths_scaled_by": 1.0194, "ballistic_conductance_along": {"[010]": {"in_quanta_of_2e2_over_h": 6.74, "per_area_of_the_cross_section_per_fOhm_m2": 0.581, "the_bulk's_per_fOhm_m2": 0.645, "over_the_bulk's": 0.901, "quanta_with_the_chemical_potential_shifted_by_eV": {"-0.2": 6.14, "-0.1": 6.8, "+0.1": 6.16, "+0.2": 8.11}, "conductivity_over_the_bulk's_if_all_states_had_one_lifetime": 0.579}}, "density_of_states_at_the_chemical_potential_per_eV_and_atom_of_the_conductor": 0.719, "the_bulk's_density_of_states": 0.561, "work_function_eV": 4.5, "excess_energy_eV_per_atom": 0.496, "excess_energy_per_nominal_surface_J_m2": 1.88, "moments_in_the_atoms'_spheres_muB": "none"}}, "agreement_on_the_conductance_per_area": {"[010]": {"range_across_methods_as_percent_of_their_mean": 11, "it_is": "below the bulk's in every method"}}, "inside_the_wire": {"about": "In r²SCAN. The shares of the conductance along [010] weigh each state by its projections on the atoms' spheres, which favour d orbitals.", "a_bond_joins_atoms_of_the_ideal_cut_within_A": 2.78, "percent_of_the_bulk's_bonds_lost": 23, "mean_change_in_a_bond's_length_percent": -1.4, "widest_distance_across_between_nuclei_A": 9.9, "percent_of_atoms_that_lost_a_bond": 67, "percent_of_the_conductance_on_those": 67}, "structure_in_r²SCAN": {"repeat_A": [[3.6987, 0.0, 0.0]], "currents'_directions": {"[010]": [1.0, 0.0, 0.0]}, "atoms_A": [["Ni", 0.925, 4.876, 9.339], ["Si", 2.774, 6.204, 8.876], ["Ni", 2.774, 5.93, 11.1], ["Ni", 0.925, 6.743, 7.6], ["Ni", 0.925, 7.32, 10.063], ["Ni", 2.774, 3.519, 8.383], ["Si", 2.774, 3.692, 10.648], ["Si", 0.925, 4.015, 7.103], ["Ni", 2.774, 5.446, 6.63], ["Ni", 2.774, 8.415, 8.475], ["Ni", 0.925, 4.406, 11.76], ["Ni", 0.925, 2.377, 9.975], ["Si", 0.925, 6.636, 12.497], ["Si", 2.774, 9.128, 10.636], ["Ni", 2.774, 7.932, 6.148], ["Si", 0.925, 6.966, 5.228], ["Si", 0.925, 8.993, 7.261], ["Ni", 0.925, 1.838, 7.616], ["Ni", 2.774, 3.14, 5.982], ["Ni", 0.925, 9.731, 9.426], ["Si", 2.774, 1.322, 8.929], ["Ni", 2.774, 5.499, 13.568], ["Ni", 2.774, 7.86, 12.694], ["Ni", 0.925, 4.699, 5.044], ["Ni", 0.925, 8.992, 11.861], ["Ni", 2.774, 3.177, 13.078], ["Ni", 2.774, 1.429, 11.263], ["Si", 0.925, 2.062, 12.361], ["Ni", 2.774, 6.151, 4.32], ["Si", 0.925, 4.254, 14.028]], "their_moments_muB": [0.0, 0.0, 0.0, 0.0, 0.1, -0.01, 0.0, 0.0, 0.04, -0.01, 0.01, -0.01, 0.0, 0.01, 0.0, 0.0, 0.0, -0.01, 0.13, 0.07, 0.0, 0.09, 0.13, 0.01, 0.17, 0.04, 0.01, 0.0, 0.0, 0.0]}, "notes_on_the_results": {"doubts": ["It has moments in r²SCAN, unlike the bulk in these runs. r²SCAN tends to overestimate a metal's moments, so they may be too large or spurious.", "The methods differ by over half on the largest moment, which is part of their spread.", "Its moments gain only 10 meV, on few k-points, and weren't checked on denser ones, which removed some such gains in other wires."]}, "run_times": ["r²SCAN relaxation of a bulk crystal, in VASP, 2 runs (12 atoms): 238 to 908 s each on 16 vCPUs (AMD EPYC, Intel Xeon).", "r²SCAN bands of a bulk crystal, in VASP (12 atoms): 1,450 s on 32 vCPUs (AMD EPYC).", "PBEsol relaxation of a bulk crystal, in VASP, 2 runs (12 atoms): 142 to 375 s each on 16 vCPUs (AMD EPYC, Intel Xeon).", "PBEsol bands of a bulk crystal, in VASP (12 atoms): 444 s on 32 vCPUs (AMD EPYC).", "RPBE relaxation of a bulk crystal, in VASP, which ended unfinished (12 atoms): 739 s on 16 vCPUs (Intel Xeon).", "RPBE relaxation of a bulk crystal, in VASP (12 atoms): 558 s on 16 vCPUs (AMD EPYC).", "RPBE bands of a bulk crystal, in VASP (12 atoms): 867 s on 32 vCPUs (AMD EPYC).", "PBEsol relaxation of a wire, in VASP, 2 runs (30 atoms): 1,410 to 1,439 s each on 32 vCPUs (AMD EPYC).", "r²SCAN relaxation of a wire, in VASP, 2 runs (30 atoms): 1,893 to 2,164 s each on 32 vCPUs (AMD EPYC, Intel Xeon).", "r²SCAN single point of a wire, in VASP, 5 runs (30 atoms): 1,614 to 4,027 s each on 32 vCPUs (AMD EPYC, Intel Xeon).", "r²SCAN bands of a wire, in VASP (30 atoms): 4,708 s on 32 vCPUs (AMD EPYC).", "r²SCAN single point of a bulk crystal, in VASP (12 atoms): 1,026 s on 16 vCPUs (AMD EPYC).", "PBEsol bands of a wire, in VASP (30 atoms): 3,430 s on 32 vCPUs (AMD EPYC).", "PBEsol single point of a wire, in VASP (30 atoms): 1,091 s on 32 vCPUs (Intel Xeon).", "PBEsol single point of a bulk crystal, in VASP (12 atoms): 253 s on 16 vCPUs (Intel Xeon).", "RPBE bands of a wire, in VASP (30 atoms): 3,010 s on 32 vCPUs (AMD EPYC).", "RPBE single point of a wire, in VASP (30 atoms): 735 s on 32 vCPUs (Intel Xeon).", "RPBE single point of a bulk crystal, in VASP (12 atoms): 300 s on 16 vCPUs (Intel Xeon)."]}